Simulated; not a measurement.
{"material": "amorphous Mg₄₅Hf₃₁Zr₂₄ oxide", "nominal_atomic_percent": {"Hf": 12.16, "Mg": 17.65, "O": 60.78, "Zr": 9.41}, "how_its_cells_were_made": "The learned potential PET-MAD-S 1.6 cooled 6 melts of about 99 atoms (starting temperature 3900 to 4500 K) at 86 to 99 K/ps, with its pressure corrected to DFT's, to 45% of their starting temperature, and then to 300 K in a few ps. VASP, in r²SCAN+rVV10 without spin, then relaxed each glass's atoms and volume at 0 K. Springs kept the hot anions from pairing. So fast a quench leaves more disorder than a real glass has, and the composition may really crystallise or unmix.", "cell": "Number 2 of 6. One cell's values scatter about the glass's.", "atoms_in_the_cell": {"Hf": 12, "Mg": 18, "O": 62, "Zr": 10}, "structure": {"method": "A learned potential's quench, last relaxed in r²SCAN+rVV10 by our DFT code.", "cubic_cell_side_angstrom": 10.573, "positions_angstrom": {"Hf": [[3.78, 6.96, 6.15], [7.61, 1.92, 4.89], [5.49, 8.25, 9.65], [2.5, 0.21, 2.06], [2.41, 3.93, 2.58], [10.25, 4.98, 10.09], [7.09, 9.89, 2.96], [4.49, 7.06, 2.94], [2.12, 7.72, 0.7], [1.77, 8.48, 4.09], [1.04, 9.55, 7.72], [4.87, 5.04, 0.55]], "Mg": [[7.71, 3.21, 9.93], [2.33, 4.22, 6.59], [0.14, 6.73, 6.58], [10.29, 9.28, 1.81], [10.29, 6.27, 3.33], [0.51, 0.31, 10.25], [3.65, 0.25, 8.97], [4.68, 1.45, 3.94], [3.56, 10.21, 6.09], [2.69, 6.45, 8.79], [7.42, 3.99, 2.41], [8.84, 1.36, 7.91], [1.33, 1.2, 4.54], [8.16, 10.49, 10.54], [10.2, 3.74, 4.85], [5.86, 1.95, 7.94], [5.6, 5.43, 8.18], [0.98, 1.86, 7.22]], "O": [[1.98, 6.14, 6.95], [0.83, 7.49, 2.29], [8.58, 8.64, 2.31], [4.46, 2.06, 9.31], [7.33, 4.29, 5.22], [6.99, 0.55, 1.43], [5.98, 5.72, 2.13], [4.77, 8.63, 5.54], [3.76, 3.3, 1.1], [4.38, 0.83, 2.1], [9.0, 2.68, 6.33], [2.92, 6.78, 4.29], [9.56, 5.47, 5.59], [8.97, 2.87, 3.5], [7.28, 6.21, 7.03], [7.29, 8.57, 10.57], [0.01, 0.68, 8.45], [2.36, 1.12, 0.01], [0.57, 4.5, 3.18], [7.38, 1.32, 9.31], [2.22, 8.65, 6.14], [1.51, 1.97, 2.64], [9.78, 0.88, 1.0], [3.04, 0.29, 4.31], [4.49, 7.24, 8.07], [3.64, 3.4, 4.03], [1.35, 6.17, 10.22], [3.17, 8.69, 2.49], [1.39, 9.58, 0.83], [9.38, 3.53, 8.9], [5.48, 6.23, 4.66], [9.72, 9.24, 9.89], [6.01, 8.27, 2.47], [8.93, 3.92, 0.9], [8.35, 5.98, 3.07], [0.34, 0.17, 5.93], [9.74, 6.01, 8.3], [9.88, 8.49, 7.21], [6.77, 3.82, 8.22], [5.06, 0.06, 7.42], [3.31, 5.66, 1.95], [6.26, 3.43, 0.64], [2.43, 0.46, 7.5], [4.91, 10.07, 10.24], [6.25, 2.76, 3.5], [4.11, 7.31, 0.35], [6.16, 0.23, 4.52], [4.26, 4.89, 6.57], [10.54, 7.8, 4.74], [6.3, 6.22, 10.06], [1.65, 3.41, 8.24], [8.66, 0.32, 3.9], [3.84, 4.84, 9.4], [8.04, 0.25, 6.43], [6.99, 8.61, 8.12], [0.75, 10.08, 3.33], [1.02, 3.64, 0.58], [2.08, 8.53, 9.11], [5.75, 2.34, 6.0], [7.67, 8.45, 5.03], [1.24, 2.9, 5.57], [9.08, 6.53, 0.15]], "Zr": [[6.38, 9.56, 6.42], [5.32, 4.05, 5.03], [2.68, 3.05, 9.87], [7.61, 6.38, 5.02], [8.73, 7.82, 8.97], [10.16, 2.61, 1.87], [9.48, 9.6, 5.22], [8.47, 4.49, 7.28], [7.53, 7.05, 1.42], [5.4, 1.5, 0.55]]}}, "density": {"method": "The volume that VASP's r²SCAN+rVV10 gave after the learned potential's quench.", "known_error": "It was 4% from the measured density (root mean square) in 45 oxide glasses and dense films.", "g_per_cm3": 6.3}, "thermal_conductivity": {"method": "Calculated by the harmonic theory of Allen and Feldman, in r²SCAN+rVV10 without spin, by our plane-wave PAW DFT code. That relaxed the cell's atoms again at its volume, to 0.003 eV/Å, and found its force constants by perturbation theory, at 500 eV and Γ. They were interpolated to 4×4×4 wavevectors, with the long-ranged forces of the Born charges. A mode's diffusivity sums its couplings to the others by the heat flux, and we gave that sum's delta function a Gaussian's standard deviation of 1.2 meV, which is four spacings of the lower half of the modes. The modes have Bose–Einstein statistics, and the structure is frozen at every temperature. Anharmonicity, the long free paths of sound waves, any electrons' heat and a film's interfaces are left out.", "known_error": "It usually reads low, and it failed its check on films. For about 55 bulk oxide glasses at room temperature, it gave a median 0.8 of the measured value, and 0.65 to 1.1 for eight in ten. About a quarter of those were measured as diffusivities, which we multiplied by our own heat capacities. For 19 oxide and nitride films the median was 0.8 too, but that range was 0.5 to 1.6, and it predicted the changes between one laboratory's films no better than assuming none. In–Zn and In–Ga–Zn oxides read 0.45 to 0.75, and no oxide of Hf or Zr could be checked. Other temperatures are nearly unchecked, and the cold values can be much lower still, as Si₃N₄'s was at 100 K.", "at_300_k_w_per_m_k": 0.988, "along_x_y_and_z_at_300_k_w_per_m_k": [0.984, 0.984, 0.997], "by_temperature_w_per_m_k": {"100 K": 0.436, "150 K": 0.645, "200 K": 0.802, "250 K": 0.912, "300 K": 0.988, "400 K": 1.08, "500 K": 1.13, "600 K": 1.16}}, "dielectric_response": {"method": "Perturbation theory in r²SCAN+rVV10 by our DFT code, on a shifted 2×2×2 mesh, with the ions' part from the harmonic modes at Γ. One soft mode can dominate that part in a cell.", "known_error": "These weren't themselves checked against measurements. In 356 oxide cells both constants were a median 2% above those of a method in VASP, whose static constant erred by about 25% against measured oxides. That one was 1.6 to 1.8 times too high for five of nine films with much La or Zr, and only 0.4 to 0.6 of the four highest measured constants, those of Nb₂O₅, SrTa₂O₆, LaLuO₃ and a bismuth borate.", "electronic_dielectric_constant": 4.0, "static_dielectric_constant": 20.2, "mean_born_charges_e": {"Hf": 4.83, "Mg": 2.11, "O": -2.34, "Zr": 4.89}}, "run_times": ["r²SCAN+rVV10 relaxation, perturbation theory with a field and Allen–Feldman sums in our DFT code (102 atoms): 688 s on 16 vCPUs (AMD EPYC)."]}